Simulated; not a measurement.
{"formula": "BaSr2Cu", "space_group": "Pnna", "property": "electric field gradients and quadrupole couplings", "method": {"name": "r²SCAN", "program": "dft", "known_error": "In our tests on 74 crystals, none a known magnet or with a U, 83 quadrupole couplings lay typically 10% from the measured ones, but small ones can be far off, and in four salts with nearly degenerate d orbitals Fe's Mössbauer splittings were mostly 1.6 to 3 times too large."}, "notes": ["The gradients are those of the magnetic state, whose order, uneven filling of the orbitals or slight distortion can give a site a gradient or an asymmetry that the structure's symmetry forbids.", "The remaining notes are on the crystal's structure and ground state.", "r²SCAN can give a metal moments that are too large, or that the real one lacks, and can choose the wrong order."], "caution": "Some of these results are doubtful; see the notes after them.", "structure": {"cell": {"a": 7.792, "b": 7.287, "c": 13.47}, "sites": [["Ba", "4d", 0.0768, 0.25, 0.25], ["Sr", "8e", 0.0792, 0.2409, 0.5764], ["Cu", "4c", 0.25, 0, 0.4159]], "relaxed_in": "r²SCAN", "starting_structure": "a calculated one from the Alexandria database"}, "values": {"sites": null}, "ground_state": {"method": "r²SCAN", "program": "dft", "energy_above_hull_meV_per_atom": 79, "magnetic_order": "ferromagnetic", "kind_of_order_is_decided_in_this_method": false}, "notes_on_the_results": {"notes": ["The gradients are for atoms at rest. Vzz is the tensor's principal value of largest size, in 10²¹ V/m², and η its asymmetry. C_Q is the size of eQVzz/h, for ⁶³Cu, which has spin 3/2 and Q = −220 mb (Stone, IAEA, INDC(NDS)-0833, 2021). None is given as a value, since a gradient at Cu didn't settle.", "The gradient at Cu didn't settle, since its Vzz of about −1.18 changes by 0.31 on a coarser mesh of k-points.", "Vzz at other sites: Ba +5.24 (with η = 0.98, so of unsure sign), Sr +2.83.", "At another element's site that isn't called unsure, a coarser mesh of k-points may change the gradient by up to a quarter, or by 0.04 × 10²¹ V/m² where it is small.", "The remaining notes are on the crystal's structure and ground state.", "The magnetic order is undecided, since no order with opposed spins was tried."]}, "run_times": {"this_property": ["r²SCAN single point with electric field gradients, 2 runs (16 atoms, spin-polarised): 11 min (240 k-points) and 27 min (120 k-points) on 16 vCPUs (Intel Xeon)."]}}